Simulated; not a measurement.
{"formula": "KCr5O8", "space_group": "C2/m", "property": "band gap", "method": {"name": "HSE06, without phonons or spin–orbit coupling", "program": "dft", "known_error": "In our tests on 44 magnetic insulators of 3d metals, HSE06 missed the measured gap, mostly an edge of absorption, by 0.7 eV on average, and was usually too wide."}, "notes": ["Whether the gap is direct is judged in the zone of the magnetic cell, which is twice as large as the crystal's primitive cell and folds its bands.", "Excitations within a partly filled d shell can absorb light far below this gap.", "The remaining notes are on the crystal's structure and ground state.", "r²SCAN+U can choose the wrong magnetic order, or give one to a crystal that really has none."], "values": {"band_gap_eV": 4.27, "gap_type": "indirect", "least_direct_gap_eV": 4.43, "sizes_of_the_largest_moments_within_atomic_spheres_μB": {"Cr": 2.44}}, "structure": {"cell": {"a": 14.878, "b": 2.962, "c": 7.322, "beta": 106.11}, "sites": [["K", "2a", 0, 0, 0], ["Cr", "2d", 0, 0.5, 0.5], ["Cr", "4i", 0.1585, 0, 0.4611], ["Cr", "4i", 0.2039, 0, 0.8343], ["O", "4i", 0.079, 0, 0.6354], ["O", "4i", 0.2665, 0, 0.3496], ["O", "4i", 0.3262, 0, 0.0234], ["O", "4i", 0.4147, 0, 0.6701]], "relaxed_in": "r²SCAN+U (U = 1 eV on Cr)", "starting_structure": "a calculated one from the Open Quantum Materials Database"}, "ground_state": {"method": "r²SCAN+U", "program": "dft", "energy_above_hull_meV_per_atom": 20, "band_gap_eV": 2.78, "magnetic_order": "antiferromagnetic"}, "run_times": {"this_property": ["HSE06 single point with band energies (28 atoms, 30 k-points, bands at 10 k-points, spin-polarised): 39 s on 16 vCPUs (AMD EPYC)."]}}